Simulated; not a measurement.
{"material": "Si/Si₀.₈₁₂₅Ge₀.₁₈₇₅ on Si(110)", "family": "junctions of silicon, germanium and tin", "design": {"substrate": "Si", "face": "110", "first": "Si", "second": "Si0.8125Ge0.1875"}, "junction": "Si/Si₀.₈₁₂₅Ge₀.₁₈₇₅ on Si(110)", "substrate": "Si", "face": "110", "method": "VASP. Each layer is strained to the substrate's lattice and relaxed in r²SCAN+rVV10. Its band edges are HSE06's, plus the shift that spin–orbit coupling gives the valence edge in r²SCAN. A superlattice of the two, relaxed in r²SCAN, lines them up. An alloy's conduction edge is the centre of its lowest unfolded valley. Its valence edge comes from the centre of its cell's three top levels, split again by the standard three-band formula, with its parents' calculated splitting under this strain and the cell's own strength of spin–orbit coupling.", "check_against_measurements": {"summary": "Against 19 measured junctions on (001), the barrier for holes missed by 0.10 eV on average, which passed narrowly. Most were measured by only one laboratory each, 17 have pure silicon as one side, and only three differ in tin, by up to 10%. The four barriers for electrons all join silicon to alloys with at most 35% germanium, so those in germanium-rich or tin alloys are unchecked, as are junctions of germanium with its tin alloys, the (110) face and the gaps.", "properties": {"barrier for holes": {"bar": "met", "least_change_taken_as_resolved": "0.2 eV"}, "barrier for electrons": {"bar": "missed, with only four measured junctions against the six needed, though those were 0.05 eV off on average", "least_change_taken_as_resolved": "0.2 eV"}}}, "limits": "The atoms are at rest and the interfaces abrupt. Each layer is taken as coherent and uniform, whether or not it could be grown so. This method's gaps are mostly too small, by up to about 0.3 eV in cubic III–V compounds, 0.5 in cubic II–VI ones and 0.9 in ZnO, so it can close a narrow gap that is really open. Against the centre of the top levels in cells of 256 atoms, in r²SCAN without spin–orbit coupling, an alloy's valence edge was mostly within 0.04 eV, but up to 0.12 too low in alloys of very unlike anions, whose highest, partly localised level lay up to 0.18 above it. The small cell also mixes the valleys, so the conduction edge can lie 0.3 eV above the cell's lowest level, and is then uncertain by about 0.1.", "definition": "A barrier is the step in energy that a carrier meets in passing from the first layer into the second, as the mean of the superlattice's two interfaces. For electrons it is the second layer's conduction edge less the first's, and for holes the first layer's valence edge less the second's.", "barriers_eV": {"HSE06": {"electrons": 0.039, "holes": -0.197}, "HSE06 with spin–orbit coupling": {"electrons": 0.039, "holes": -0.207}}, "alignment_as_calculated": "of type II, with electrons in the first layer and holes in the second, whose edges lie 0.92 eV apart, though its smaller barrier is near enough to zero for the method's error to change the type", "first_layer": {"material": "Si", "cell": "four atoms", "unstrained_a_by_Vegards_law_A": 5.432, "mean_strain_in_plane_percent": 0.0, "strain_along_growth_axis_percent": -0.0, "mean_tensile_stress_in_plane_GPa": 0.0, "mean_bond_lengths_A": {"Si–Si": 2.352}, "band_gap_eV": {"HSE06": 1.138, "HSE06 with spin–orbit coupling": 1.123}, "HSE06_valleys_above_conduction_edge_eV": {"Δ": [-0.0, -0.0, 0.0], "X": [0.15, 0.15, 0.15], "L": [1.1, 1.1, 1.1, 1.1], "Γ": [2.18]}, "r2SCAN_splitting_of_top_two_valence_bands_eV": 0.0, "structure_before_relaxing": {"cell_A": [[3.841, 0.0, 0.0], [0.0, 5.432, 0.0], [0.0, 0.0, 3.841]], "symbols": ["Si", "Si", "Si", "Si"], "positions_A": [[0.0, 0.0, 0.96], [0.0, 1.358, 2.881], [1.92, 2.716, 2.881], [1.92, 4.074, 0.96]]}, "structure_after_relaxing": {"cell_A": [[3.841, 0.0, 0.0], [0.0, 5.432, 0.0], [0.0, 0.0, 3.841]], "symbols": ["Si", "Si", "Si", "Si"], "positions_A": [[0.0, 0.0, 0.96], [0.0, 1.358, 2.881], [1.92, 2.716, 2.881], [1.92, 4.074, 0.96]]}}, "second_layer": {"material": "Si0.8125Ge0.1875", "cell": "one special quasirandom structure of 32 atoms", "unstrained_a_by_Vegards_law_A": 5.473, "mean_strain_in_plane_percent": -0.75, "strain_along_growth_axis_percent": 0.2, "mean_tensile_stress_in_plane_GPa": -1.4, "mean_bond_lengths_A": {"Ge–Ge": 2.422, "Si–Ge": 2.379, "Si–Si": 2.348}, "band_gap_eV": {"HSE06": 0.981, "HSE06 with spin–orbit coupling": 0.955}, "HSE06_valleys_above_conduction_edge_eV": {"Δ": [0.07, 0.07, 0.0], "X": [0.16, 0.16, 0.08], "L": [1.02, 1.01, 0.9, 0.91], "Γ": [2.13]}, "splitting_of_top_two_valence_bands_from_its_parents_under_this_strain_eV": 0.047, "small_cells_own_highest_level_above_the_valence_edge_eV": -0.005, "structure_before_relaxing": {"cell_A": [[7.682, 0.0, 0.0], [0.0, 10.864, 0.0], [0.0, 0.0, 7.775]], "symbols": ["Si", "Si", "Si", "Si", "Si", "Ge", "Ge", "Si", "Si", "Si", "Ge", "Si", "Si", "Si", "Si", "Ge", "Si", "Ge", "Si", "Si", "Si", "Si", "Si", "Si", "Si", "Si", "Si", "Si", "Si", "Si", "Si", "Ge"], "positions_A": [[0.0, 0.0, 0.972], [0.0, 1.358, 2.916], [1.92, 2.716, 2.916], [1.92, 4.074, 0.972], [0.0, 0.0, 4.859], [0.0, 1.358, 6.803], [1.92, 2.716, 6.803], [1.92, 4.074, 4.859], [0.0, 5.432, 0.972], [0.0, 6.79, 2.916], [1.92, 8.148, 2.916], [1.92, 9.506, 0.972], [0.0, 5.432, 4.859], [0.0, 6.79, 6.803], [1.92, 8.148, 6.803], [1.92, 9.506, 4.859], [3.841, 0.0, 0.972], [3.841, 1.358, 2.916], [5.762, 2.716, 2.916], [5.762, 4.074, 0.972], [3.841, 0.0, 4.859], [3.841, 1.358, 6.803], [5.762, 2.716, 6.803], [5.762, 4.074, 4.859], [3.841, 5.432, 0.972], [3.841, 6.79, 2.916], [5.762, 8.148, 2.916], [5.762, 9.506, 0.972], [3.841, 5.432, 4.859], [3.841, 6.79, 6.803], [5.762, 8.148, 6.803], [5.762, 9.506, 4.859]]}, "structure_after_relaxing": {"cell_A": [[7.682, 0.0, 0.0], [0.0, 10.864, 0.0], [0.0, 0.0, 7.756]], "symbols": ["Si", "Si", "Si", "Si", "Si", "Ge", "Ge", "Si", "Si", "Si", "Ge", "Si", "Si", "Si", "Si", "Ge", "Si", "Ge", "Si", "Si", "Si", "Si", "Si", "Si", "Si", "Si", "Si", "Si", "Si", "Si", "Si", "Ge"], "positions_A": [[-0.006, -0.017, 0.993], [-0.001, 1.366, 2.901], [1.898, 2.744, 2.905], [1.92, 4.099, 0.994], [-0.007, 0.023, 4.823], [-0.029, 1.348, 6.792], [1.945, 2.745, 6.789], [1.92, 4.101, 4.823], [-0.007, 5.43, 0.967], [-0.027, 6.763, 2.902], [1.925, 8.128, 2.883], [1.921, 9.512, 0.945], [-0.008, 5.441, 4.851], [-0.0, 6.777, 6.794], [1.917, 8.128, 6.811], [1.921, 9.514, 4.874], [3.849, -0.016, 0.946], [3.841, 1.364, 2.901], [5.784, 2.743, 2.905], [5.761, 4.074, 0.967], [3.85, 0.023, 4.87], [3.869, 1.351, 6.792], [5.739, 2.744, 6.79], [5.761, 4.076, 4.85], [3.847, 5.43, 0.974], [3.868, 6.762, 2.902], [5.758, 8.127, 2.884], [5.762, 9.486, 0.972], [3.848, 5.441, 4.844], [3.841, 6.777, 6.794], [5.765, 8.127, 6.81], [5.762, 9.486, 4.843]]}}, "superlattice_before_relaxing": {"cell_A": [[7.682, 0.0, 0.0], [0.0, 10.864, 0.0], [0.0, 0.0, 30.875]], "symbols": ["Si", "Si", "Si", "Si", "Si", "Si", "Si", "Si", "Si", "Si", "Si", "Si", "Si", "Si", "Si", "Si", "Si", "Si", "Si", "Si", "Si", "Si", "Si", "Si", "Si", "Si", "Si", "Si", "Si", "Si", "Si", "Si", "Si", "Si", "Si", "Si", "Si", "Si", "Si", "Si", "Si", "Si", "Si", "Si", "Si", "Si", "Si", "Si", "Si", "Si", "Si", "Si", "Si", "Si", "Si", "Si", "Si", "Si", "Si", "Si", "Si", "Si", "Si", "Si", "Si", "Si", "Si", "Si", "Si", "Ge", "Ge", "Si", "Si", "Si", "Ge", "Si", "Si", "Si", "Si", "Ge", "Si", "Ge", "Si", "Si", "Si", "Si", "Si", "Si", "Si", "Si", "Si", "Si", "Si", "Si", "Si", "Ge", "Si", "Si", "Si", "Si", "Si", "Ge", "Ge", "Si", "Si", "Si", "Ge", "Si", "Si", "Si", "Si", "Ge", "Si", "Ge", "Si", "Si", "Si", "Si", "Si", "Si", "Si", "Si", "Si", "Si", "Si", "Si", "Si", "Ge"], "positions_A": [[0.0, 0.0, 0.96], [0.0, 1.358, 2.881], [1.92, 2.716, 2.881], [1.92, 4.074, 0.96], [0.0, 0.0, 4.801], [0.0, 1.358, 6.722], [1.92, 2.716, 6.722], [1.92, 4.074, 4.801], [0.0, 0.0, 8.642], [0.0, 1.358, 10.563], [1.92, 2.716, 10.563], [1.92, 4.074, 8.642], [0.0, 0.0, 12.483], [0.0, 1.358, 14.404], [1.92, 2.716, 14.404], [1.92, 4.074, 12.483], [0.0, 5.432, 0.96], [0.0, 6.79, 2.881], [1.92, 8.148, 2.881], [1.92, 9.506, 0.96], [0.0, 5.432, 4.801], [0.0, 6.79, 6.722], [1.92, 8.148, 6.722], [1.92, 9.506, 4.801], [0.0, 5.432, 8.642], [0.0, 6.79, 10.563], [1.92, 8.148, 10.563], [1.92, 9.506, 8.642], [0.0, 5.432, 12.483], [0.0, 6.79, 14.404], [1.92, 8.148, 14.404], [1.92, 9.506, 12.483], [3.841, 0.0, 0.96], [3.841, 1.358, 2.881], [5.762, 2.716, 2.881], [5.762, 4.074, 0.96], [3.841, 0.0, 4.801], [3.841, 1.358, 6.722], [5.762, 2.716, 6.722], [5.762, 4.074, 4.801], [3.841, 0.0, 8.642], [3.841, 1.358, 10.563], [5.762, 2.716, 10.563], [5.762, 4.074, 8.642], [3.841, 0.0, 12.483], [3.841, 1.358, 14.404], [5.762, 2.716, 14.404], [5.762, 4.074, 12.483], [3.841, 5.432, 0.96], [3.841, 6.79, 2.881], [5.762, 8.148, 2.881], [5.762, 9.506, 0.96], [3.841, 5.432, 4.801], [3.841, 6.79, 6.722], [5.762, 8.148, 6.722], [5.762, 9.506, 4.801], [3.841, 5.432, 8.642], [3.841, 6.79, 10.563], [5.762, 8.148, 10.563], [5.762, 9.506, 8.642], [3.841, 5.432, 12.483], [3.841, 6.79, 14.404], [5.762, 8.148, 14.404], [5.762, 9.506, 12.483], [7.676, 10.847, 16.357], [7.681, 1.366, 18.265], [1.898, 2.744, 18.269], [1.92, 4.099, 16.358], [7.675, 0.023, 20.187], [7.653, 1.348, 22.156], [1.945, 2.745, 22.153], [1.92, 4.101, 20.187], [7.675, 5.43, 16.331], [7.655, 6.763, 18.266], [1.925, 8.128, 18.247], [1.921, 9.512, 16.309], [7.674, 5.441, 20.215], [7.682, 6.777, 22.158], [1.917, 8.128, 22.175], [1.921, 9.514, 20.238], [3.849, 10.848, 16.31], [3.841, 1.364, 18.265], [5.784, 2.743, 18.269], [5.761, 4.074, 16.331], [3.85, 0.023, 20.234], [3.869, 1.351, 22.156], [5.739, 2.744, 22.154], [5.761, 4.076, 20.214], [3.847, 5.43, 16.338], [3.868, 6.762, 18.266], [5.758, 8.127, 18.248], [5.762, 9.486, 16.336], [3.848, 5.441, 20.208], [3.841, 6.777, 22.158], [5.765, 8.127, 22.174], [5.762, 9.486, 20.207], [7.676, 10.847, 24.112], [7.681, 1.366, 26.021], [1.898, 2.744, 26.025], [1.92, 4.099, 24.113], [7.675, 0.023, 27.943], [7.653, 1.348, 29.912], [1.945, 2.745, 29.909], [1.92, 4.101, 27.943], [7.675, 5.43, 24.086], [7.655, 6.763, 26.022], [1.925, 8.128, 26.003], [1.921, 9.512, 24.065], [7.674, 5.441, 27.971], [7.682, 6.777, 29.913], [1.917, 8.128, 29.931], [1.921, 9.514, 27.993], [3.849, 10.848, 24.065], [3.841, 1.364, 26.02], [5.784, 2.743, 26.025], [5.761, 4.074, 24.087], [3.85, 0.023, 27.989], [3.869, 1.351, 29.912], [5.739, 2.744, 29.909], [5.761, 4.076, 27.97], [3.847, 5.43, 24.094], [3.868, 6.762, 26.022], [5.758, 8.127, 26.003], [5.762, 9.486, 24.092], [3.848, 5.441, 27.964], [3.841, 6.777, 29.914], [5.765, 8.127, 29.93], [5.762, 9.486, 27.963]]}, "superlattice_after_relaxing": {"cell_A": [[7.682, 0.0, 0.0], [0.0, 10.864, 0.0], [0.0, 0.0, 30.875]], "symbols": ["Si", "Si", "Si", "Si", "Si", "Si", "Si", "Si", "Si", "Si", "Si", "Si", "Si", "Si", "Si", "Si", "Si", "Si", "Si", "Si", "Si", "Si", "Si", "Si", "Si", "Si", "Si", "Si", "Si", "Si", "Si", "Si", "Si", "Si", "Si", "Si", "Si", "Si", "Si", "Si", "Si", "Si", "Si", "Si", "Si", "Si", "Si", "Si", "Si", "Si", "Si", "Si", "Si", "Si", "Si", "Si", "Si", "Si", "Si", "Si", "Si", "Si", "Si", "Si", "Si", "Si", "Si", "Si", "Si", "Ge", "Ge", "Si", "Si", "Si", "Ge", "Si", "Si", "Si", "Si", "Ge", "Si", "Ge", "Si", "Si", "Si", "Si", "Si", "Si", "Si", "Si", "Si", "Si", "Si", "Si", "Si", "Ge", "Si", "Si", "Si", "Si", "Si", "Ge", "Ge", "Si", "Si", "Si", "Ge", "Si", "Si", "Si", "Si", "Ge", "Si", "Ge", "Si", "Si", "Si", "Si", "Si", "Si", "Si", "Si", "Si", "Si", "Si", "Si", "Si", "Ge"], "positions_A": [[-0.003, -0.028, 0.985], [-0.0, 1.353, 2.886], [1.921, 2.711, 2.888], [1.925, 4.098, 0.993], [0.0, 0.002, 4.812], [0.0, 1.358, 6.731], [1.921, 2.715, 6.731], [1.92, 4.068, 4.809], [-0.0, -0.002, 8.649], [-0.0, 1.357, 10.569], [1.921, 2.715, 10.569], [1.921, 4.074, 8.65], [0.001, -0.003, 12.487], [-0.001, 1.356, 14.405], [1.92, 2.712, 14.41], [1.921, 4.072, 12.491], [-0.004, 5.433, 0.967], [-0.001, 6.792, 2.886], [1.922, 8.147, 2.895], [1.926, 9.496, 0.971], [0.0, 5.428, 4.804], [-0.0, 6.787, 6.725], [1.921, 8.146, 6.726], [1.92, 9.507, 4.811], [-0.0, 5.431, 8.646], [0.0, 6.788, 10.567], [1.921, 8.146, 10.561], [1.921, 9.504, 8.644], [0.001, 5.43, 12.489], [-0.0, 6.791, 14.407], [1.919, 8.148, 14.396], [1.921, 9.504, 12.478], [3.845, -0.006, 0.961], [3.842, 1.353, 2.882], [5.761, 2.711, 2.88], [5.756, 4.081, 0.967], [3.841, 0.0, 4.806], [3.841, 1.358, 6.726], [5.762, 2.715, 6.726], [5.762, 4.069, 4.802], [3.842, -0.002, 8.645], [3.841, 1.358, 10.564], [5.761, 2.716, 10.568], [5.762, 4.073, 8.647], [3.841, -0.002, 12.482], [3.843, 1.356, 14.401], [5.762, 2.711, 14.405], [5.761, 4.075, 12.489], [3.844, 5.444, 0.971], [3.842, 6.793, 2.894], [5.76, 8.147, 2.898], [5.757, 9.489, 0.972], [3.841, 5.426, 4.806], [3.841, 6.787, 6.726], [5.762, 8.146, 6.728], [5.762, 9.509, 4.812], [3.841, 5.431, 8.648], [3.841, 6.788, 10.568], [5.762, 8.146, 10.567], [5.762, 9.504, 8.647], [3.84, 5.433, 12.492], [3.841, 6.791, 14.414], [5.763, 8.148, 14.404], [5.761, 9.505, 12.484], [7.678, 10.875, 16.333], [7.682, 1.371, 18.259], [1.896, 2.75, 18.262], [1.915, 4.075, 16.325], [7.674, 0.021, 20.176], [7.652, 1.348, 22.147], [1.945, 2.748, 22.143], [1.92, 4.108, 20.178], [7.678, 5.429, 16.324], [7.655, 6.759, 18.259], [1.923, 8.127, 18.231], [1.916, 9.522, 16.297], [7.674, 5.445, 20.212], [7.681, 6.779, 22.155], [1.917, 8.13, 22.171], [1.921, 9.512, 20.227], [3.845, 10.853, 16.31], [3.841, 1.37, 18.264], [5.785, 2.749, 18.27], [5.767, 4.068, 16.325], [3.851, 0.023, 20.229], [3.869, 1.351, 22.153], [5.738, 2.746, 22.149], [5.76, 4.081, 20.213], [3.845, 5.417, 16.327], [3.868, 6.757, 18.252], [5.759, 8.128, 18.23], [5.766, 9.503, 16.324], [3.848, 5.447, 20.203], [3.841, 6.78, 22.154], [5.765, 8.128, 22.169], [5.761, 9.482, 20.197], [7.676, 10.849, 24.106], [7.681, 1.366, 26.015], [1.897, 2.746, 26.019], [1.92, 4.101, 24.107], [7.674, 0.027, 27.939], [7.653, 1.35, 29.911], [1.946, 2.75, 29.902], [1.919, 4.104, 27.935], [7.674, 5.432, 24.082], [7.654, 6.764, 26.017], [1.924, 8.129, 26.003], [1.921, 9.514, 24.062], [7.673, 5.443, 27.965], [7.682, 6.775, 29.911], [1.918, 8.126, 29.939], [1.92, 9.516, 27.999], [3.848, 10.85, 24.063], [3.841, 1.366, 26.021], [5.784, 2.744, 26.02], [5.761, 4.075, 24.083], [3.851, 0.025, 27.992], [3.868, 1.352, 29.916], [5.737, 2.75, 29.908], [5.762, 4.075, 27.964], [3.847, 5.431, 24.088], [3.869, 6.763, 26.016], [5.758, 8.129, 25.999], [5.762, 9.488, 24.087], [3.849, 5.44, 27.955], [3.841, 6.776, 29.904], [5.764, 8.126, 29.931], [5.763, 9.485, 27.962]]}, "run_times": ["r²SCAN+rVV10 relaxation of a strained layer in VASP, 2 runs (4 to 32 atoms): 40 to 1,032 s each on 16 vCPUs (AMD EPYC, Intel Xeon).", "r²SCAN and HSE06 levels of a strained layer in VASP, 2 runs (4 to 32 atoms): 31 to 1,089 s each on 16 vCPUs (AMD EPYC, Intel Xeon).", "r²SCAN levels of a strained layer, without and with spin–orbit coupling, in VASP, 2 runs (4 to 32 atoms): 21 to 303 s each on 16 vCPUs (Intel Xeon).", "r²SCAN relaxation of the superlattice in VASP (128 atoms): 564 s on 60 vCPUs (AMD EPYC)."]}